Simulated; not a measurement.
{"formula": "CoCr2Se4", "space_group": "C2/m", "property": "surface energy and band edges", "of": {"face": "(1 0 0)", "termination": "Cr, with Se at 1.27 Å beneath it as cut"}, "method": {"name": "r²SCAN on a slab, with HSE06 for the band edges that are marked so", "program": "dft", "known_error": "Magnets with a gap are untested, and on ten faces of other crystals ionisation energies were on average 0.8 eV too low in r²SCAN and 0.4 eV off in HSE06, and up to 1.7 and 1.1 too low."}, "notes": ["The slab was started in the crystal's magnetic order, and no other was tried at the face.", "The band edges are the crystal's own, and leave out the face's states in the gap.", "The moments are sizes, for each element's outermost atoms, however deep those lie. Each is within a sphere whose radius is about 0.4 of its atom's shortest bond, so a change in that bond at the face changes the value by that alone.", "The cut parts a slightly buckled plane of atoms, and a face that ends in the whole plane can have very different values.", "The cut breaks 26.2 Cr–Se (2.50 to 2.58 Å) bonds per nm², for the two new faces together.", "The slab's atoms weren't shaken in DFT, so any distortion that orders the orbitals at the face may have been missed. In our tests with a U on six faces whose ions have a choice of orbitals, shaking lowered two surface energies, by 12 and 23%.", "The slab is bare and stoichiometric. A learned potential (PET-OMat) chose its cut and starting positions, from which r²SCAN relaxed it, with its middle held. A reconstruction may have been missed.", "The remaining notes are on the crystal's structure and ground state.", "A real form can lie above another if it is made at high pressure or temperature. DFT can also misrank two forms, as r²SCAN puts rutile above anatase, and hcp Co above bcc.", "r²SCAN's large moments can open a gap in a chalcogenide or pnictide of Fe, Co or Ni that is really a metal, as FeSe is, though a real gap may also be over twice as wide.", "r²SCAN can choose the wrong magnetic order, or give one to a crystal that really has none."], "caution": "Some of these results are doubtful; see the notes after them.", "values": {"surface_energy_J_per_m2": 0.73, "ionisation_energy_eV": 6.39, "electron_affinity_eV": 5.96, "ionisation_energy_hse06_eV": 6.93, "electron_affinity_hse06_eV": 5.62, "gap_at_face_eV": 0.02, "filled_surface_states_above_valence_top_eV": 0.41, "tensile_surface_stress_averaged_over_directions_N_per_m": -0.3, "outer_atoms_move_out_from_slab_middle_A": {"Cr": -2.57}, "moment_within_spheres_of_topmost_atoms_μB": {"Cr": 2.82, "Co": 2.28}, "their_moment_within_spheres_in_the_crystal_μB": {"Cr": 2.81, "Co": 2.34}}, "structure": {"cell": {"a": 13.138, "b": 3.648, "c": 6.287, "beta": 118.1}, "sites": [["Co", "2a", 0, 0, 0], ["Cr", "4i", 0.2563, 0, 0.2748], ["Se", "4i", 0.1212, 0, 0.4528], ["Se", "4i", 0.3663, 0, 0.0283]], "relaxed_in": "r²SCAN", "starting_structure": "a calculated one from the Materials Project", "slab": {"atoms": 42, "thickness_A": 17.4, "surface_cell": {"a": 3.65, "b": 12.57, "gamma": 90.0}}}, "ground_state": {"method": "r²SCAN", "program": "dft", "energy_above_hull_meV_per_atom": 35, "magnetic_order": "antiferromagnetic"}, "notes_on_the_results": {"notes": ["Relaxing forms new Cr–Se bonds of 2.68 Å in place of severed ones.", "It moves Cr atoms by up to 2.6 Å, so the values are of a face that has rearranged, and may no longer end as it was cut.", "The surface energy isn't converged with thickness, or else the two slabs' spins or orbitals are in different states: a thinner slab gives 0.66 J/m².", "The surface stress isn't converged with thickness: a thinner slab gives -0.7 N/m.", "Another cut of this face gives 0.53 J/m².", "The remaining notes are on the crystal's structure and ground state.", "The crystal lies 35 meV per atom above another structure of this formula, one from our own calculations in space group Fd-3m."]}, "run_times": {"this_property": ["The learned potential PET-OMat, first guess at the structure, which DFT may not use (14 atoms): 9 s on 4 vCPUs (Intel Xeon).", "The learned potential PET-OMat, screening and relaxations of candidate slabs, 3 runs (at most 96 atoms): from 54 s (1 face) to 4.4 min (15 faces) on 16 vCPUs, summing to 6.6 min.", "r²SCAN relaxation in a fixed cell, 8 runs (spin-polarised, cell with vacuum): from 39 s (28 atoms, 14 k-points, 6 steps) to 2.9 min (84 atoms, 8 k-points, 5 steps) on 16 vCPUs (AMD EPYC), summing to 11 min.", "r²SCAN single point, 16 runs (spin-polarised): from 14 s (28 atoms, 10 k-points, cell with vacuum) to 1.9 min (84 atoms, 12 k-points, cell with vacuum) on 16 vCPUs (AMD EPYC), summing to 12 min.", "r²SCAN single point with band energies, 5 runs (spin-polarised): from 12 s (14 atoms, 100 k-points, bands at 1 k-point) to 5.5 min (70 atoms, 15 k-points, bands at 17 k-points, cell with vacuum) on 16 vCPUs (AMD EPYC), summing to 14 min.", "r²SCAN single point with band energies (14 atoms, 36 k-points, bands at 1 k-point, spin-polarised): 17 s on 4 vCPUs (AMD EPYC).", "HSE06 single point with band energies (14 atoms, 36 k-points, bands at 5 k-points, spin-polarised): 85 s on 16 vCPUs (AMD EPYC).", "HSE06 single point, 2 runs (28 atoms, 10 k-points, spin-polarised, cell with vacuum): 76 to 92 min each on 16 vCPUs (AMD EPYC).", "HSE06 single point (42 atoms, 6 k-points, spin-polarised, cell with vacuum): 2.6 h on 32 vCPUs (AMD EPYC).", "HSE06 single point, with its SCF unconverged (28 atoms, 10 k-points, spin-polarised, cell with vacuum): 7.8 min on 16 vCPUs (AMD EPYC).", "HSE06 single point, with its SCF unconverged (42 atoms, 6 k-points, spin-polarised, cell with vacuum): 8.8 min on 32 vCPUs (AMD EPYC).", "HSE06 single point, unfinished (56 atoms, 6 k-points, spin-polarised, cell with vacuum): 5.0 h on 32 vCPUs (AMD EPYC).", "Together these used 308 vCPU-hours.", "These runs were for 4 cuts of its faces together."]}}